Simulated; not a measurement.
{"fragment": "SiBr2I2", "formula": "SiBr2I2", "face": "tetragonal MoSi₂(112)", "about": "Part of a network of reactions for the thermal atomic layer deposition of MoSi2 on itself. The slab was cut from the crystal at rev-vdW-DF2's lattice (a = 3.215, c = 7.867 Å), and is 8.3 Å thick, with its lowest 57% of atoms held and Si outermost. In rev-vdW-DF2 it had the lowest surface energy of 19 endings of 9 low-index faces that aren't polar, each in its smallest cell, at chemical potentials midway between those of the film's equilibria with its two neighbouring solids. In rev-vdW-DF2's tests of this slab with Cl, CO and an adatom, a finer k-mesh than the energies' moved an energy of adsorption by up to 0.02 eV (1.8%), a wider cell (where the site was the same) by 0.03 eV (2.3%), and more held layers by 0.09 eV (7.4%), where the percentages are of those energies' mean size. Its outer atoms shift off their symmetric places, in patterns that lie within 0.02 eV a cell of one another. The film is taken to be this form of the crystal, though it may grow in another, or be amorphous.", "method": "Plane-wave PAW DFT. rev-vdW-DF2 made the structures and vibrations, from starts that learned potentials proposed, and r²SCAN+rVV10, optB88-vdW and RPBE are single points on those structures. optB88-vdW is close kin to rev-vdW-DF2, so their agreement shows little, and RPBE has no dispersion, so it binds large fragments too weakly. A star marks what is adsorbed. Each fragment is alone in its cell on a clean face, where a film that grows is crowded and rough. Energies are electronic, with no zero-point energy unless they say so. The slab is Mo24Si60, with its lowest 48 atoms held, in a cell of 1.24 nm² by 27.5 Å, with a dipole correction. Its k-mesh is 2×2 shifted for structures and 3×3 for energies, which are extrapolated from a Gaussian smearing of 0.2 eV. Each energy had a search for lower electronic states. rev-vdW-DF2's also tested for a magnet, and the other methods have spin only where it found one. Free molecules and solids were relaxed in rev-vdW-DF2 too, in cells and meshes of their own, and each method has one cutoff for them and the slab. Atoms count as bonded within 1.22 times the sum of their covalent radii plus 0.1 Å, and hollows of different stacking aren't told apart. Wavenumbers are with the slab held still, so by the reduced mass the stretch of a bond to one of its atoms is too low, by up to about half where that atom is much the lighter.", "search": "The learned potential PET-MAD relaxed 112 starts, which were made by bringing the free molecule down onto the face, so a form that lies behind a barrier isn't among them. It then tried 96 changes to the lowest. Another learned potential relaxed 144 more starts. DFT relaxed 6 of the proposed structures. Its state came from none of those searches' starts, but from a second search or a saddle's descent.", "known_errors": ["Against 9 binding energies of H, O and small molecules on Ru, Rh and Ir, derived from measurements, the mean absolute error was 0.33 eV (29% of the mean size) in rev-vdW-DF2, 0.49 (43%) in r²SCAN+rVV10, 0.33 (29%) in optB88-vdW and 0.29 (25%) in RPBE. In rev-vdW-DF2, all of them were too strong. RPBE's error is mostly that of NH₃ and two alkanes, which it binds too weakly or not at all. In rev-vdW-DF2, 7 differences between them of over 0.2 eV (0.61 on average) were 25% off, and 100% had the right sign. So rev-vdW-DF2 missed our pass mark (0.2 eV and 25%, with differences under 50% off and 85% right in sign). Trends between faces are barely tested. No measured case had a halogen, a precursor or a large ligand, or was on Mo or a compound.", "A random 75 early fragments were searched again, about three times as hard and from another seed. In rev-vdW-DF2 that found a state over 0.1 eV lower (3% of a mean formation energy) in 6 of them, by at most 0.8 eV. The larger ones among them had had about 50 to 65 starts on PET-MAD, where later ones have 112."], "adsorption_energy_eV": {"reaction": "SiBr2I2(g) → SiBr2I2*", "r²SCAN+rVV10": -1.74, "optB88-vdW": -1.95, "RPBE": -0.59, "signs": "agree"}, "formation_energy_eV": {"reaction": "2 HBr(g) + SiH4(g) + 2 HI(g) → SiBr2I2* + 4 H2(g)", "optB88-vdW": -4.85, "RPBE": -3.06, "signs": "agree"}, "in_rev-vdW-DF2": {"bonded": "Br to 1 Si; I to 1 Si (×2)", "bonds_to_the_slab_Å": {"Br1–Si(s)": [2.52], "I4–Si(s)": [2.6], "I5–Si(s)": [2.58]}, "own_bonds_Å": {"Br1–Si2": 2.53, "Si2–Br3": 2.31, "Si2–I4": 2.99, "Si2–I5": 3.09}, "bader_charge_e": -0.84, "bader_charges_e": {"Br1": -0.51, "Si2": 1.01, "Br3": -0.6, "I4": -0.36, "I5": -0.37}, "work_function_eV": {"clean": 4.58, "with_it": 4.95}, "largest_move_of_a_slab_atom_Å": 0.09, "wavenumbers_cm-1": "26 29 31 34 47 59 68 75 80 82 107 124 149 234 347", "poses_and_their_eV_above_it_on_the_structures_mesh": [["Br to 1 Si; I to 1 Si (×2)", 0.0], ["no bond to the slab", 1.07], ["I to 1 Si", 1.07]], "structure_Å": "Br1 0.00 0.00 2.53; Si2 -2.53 0.06 2.50; Br3 -2.81 -0.01 4.79; I4 -2.78 3.03 2.66; I5 -2.82 -3.02 2.62; Si(s) 0.27 -0.06 0.03; Si(s) -2.87 3.12 0.06; Si(s) -2.82 -3.31 0.06"}, "run_times": ["a search for a fragment's poses with the learned potential PET-MAD (89 atoms): 638 s on 16 vCPUs (AMD EPYC).", "relaxations with a learned potential, and not DFT (89 atoms): 18 s on one shared H100.", "rev-vdW-DF2 relaxation of a slab, 7 runs (84 to 89 atoms): 23 to 610 s each on 16 vCPUs (AMD EPYC, Intel Xeon).", "rev-vdW-DF2 single point on a slab, with a search for lower electronic states, 3 runs (84 to 89 atoms): 18 to 215 s each on 16 vCPUs (AMD EPYC).", "r²SCAN+rVV10 single point on a slab, with a search for lower electronic states, 2 runs (84 to 89 atoms): 91 to 123 s each on 16 vCPUs (AMD EPYC).", "optB88-vdW single point on a slab, with a search for lower electronic states, 2 runs (84 to 89 atoms): 34 to 57 s each on 16 vCPUs (AMD EPYC, Intel Xeon).", "RPBE single point on a slab, with a search for lower electronic states, 2 runs (84 to 89 atoms): 23 to 49 s each on 16 vCPUs (AMD EPYC, Intel Xeon).", "rev-vdW-DF2 force constants of an adsorbate by finite differences in the DFT code (89 atoms): 571 s on 16 vCPUs (Intel Xeon)."]}